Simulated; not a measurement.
{"formula": "BiAuOSe", "space_group": "P2_1", "property": "refractive index and optical absorption", "method": {"name": "r²SCAN by independent particles, moved to HSE06's gap, without excitons, local fields, phonons or spin–orbit coupling", "program": "dft", "known_error": "In our tests on 54 crystals with direct gaps over 1.2 eV, it missed the refractive index measured below the gap by 3% on average, while Abbe numbers were about a quarter too high, and absorption near the edge was often only half the measured."}, "notes": ["If p, d or f levels of Bi and Au form a band edge, spin–orbit coupling mixes them, which can brighten a weak or forbidden transition, though not one that parity forbids, and can shrink the spread between polarisations.", "The onsets share the error of HSE06's gap. In our tests on 56 compounds of Tl, Pb or Bi, HSE06 without spin–orbit coupling missed the measured gap by 0.5 eV on average, and was usually too wide.", "Coordinates of k are in the reciprocal axes of the conventional cell.", "The remaining notes are on the crystal's structure and ground state.", "Without spin–orbit coupling, the gap in r²SCAN of a compound of Pb, Bi or Po can be far wider than the real one, as it is in PbTe and Bi₂Te₃.", "With spin–orbit coupling a gap in r²SCAN is usually too narrow, so it needn't be nearer the real one than the gap without."], "caution": "Some of these results are doubtful; see the notes after them.", "values": {"refractive_index_at_long_wavelengths": 2.98, "electronic_permittivity": 8.87, "refractive_index_at_589_nm": 3.5, "refractive_index_at_589_nm_by_polarisation": {"at 24° from c": 3.33, "at 19° from a": 3.59, "along b": 3.59}, "birefringence_at_long_wavelengths": 0.058, "birefringence_at_589_nm": 0.26, "abbe_number": null, "onset_of_direct_absorption_at_1_per_μm_eV": 1.99, "onset_above_band_gap_eV": 0.14, "onset_of_direct_absorption_at_10_per_μm_eV": 2.55, "direct_absorption_at_589_nm_per_μm": 1.8, "efficiency_of_an_ideal_solar_cell_0.5_μm_thick_by_direct_absorption_percent": 21.6}, "structure": {"cell": {"a": 5.781, "b": 5.786, "c": 10.839, "beta": 94.32}, "sites": [["Bi", "2a", -0.0299, 0, 0.1237], ["Bi", "2a", 0.486, 0.9988, 0.8953], ["Au", "2a", 0.1318, 0.4917, 0.4926], ["Au", "2a", 0.351, 0.2193, 0.3097], ["O", "2a", 0.2589, 0.2623, 0.9938], ["O", "2a", 0.2631, 0.7389, 0.9888], ["Se", "2a", 0.0273, 0.5031, 0.2693], ["Se", "2a", 0.3542, 0.4261, 0.6892]], "relaxed_in": "r²SCAN", "starting_structure": "a calculated one from the Open Quantum Materials Database"}, "ground_state": {"method": "r²SCAN", "program": "dft", "energy_above_hull_meV_per_atom": 78, "magnetic_order": "none"}, "notes_on_the_results": {"notes": ["Every transition is moved up by 0.45 eV, which makes the least direct gap 1.85 eV, as in HSE06. That is also its band gap.", "The transition across r²SCAN's least direct gap, at the zone-boundary point k = (0, 0, 0.5), is weak: its Kane energy 2|p|²/m is 0.27 eV, as a mean over polarisations. The first transition at that point whose mean Kane energy is 1 eV or more lies 0.62 eV higher.", "Some polarisation reaches 1 per μm at 1.93 eV, and at 2.35 eV all of them do, a spread of 0.43 eV. The first polarisation lies along b and the last at 24° from c, 90° apart.", "Up to 9 eV, the mean ε₂, smoothed by 0.1 eV, has peaks of 9.8 at 3.0 eV and 13 at 4.4 eV.", "Light of 589 nm lies above the direct gap, so the index there is the real part of a complex one, which we haven't tested and which can change fast with the wavelength. The mean index rises by 0.6501 from 656 to 486 nm, for an Abbe number of 3.9, which doesn't count, since the crystal absorbs at or near those wavelengths.", "Sunlight (AM1.5G) offers 18.2 mA/cm² above the band gap of 1.85 eV, of which a film 500 nm thick on a mirror, with no reflection at its front, absorbs 15.1. With only the radiative loss of a perfect absorber with that gap, a film's efficiency would be 21.6%.", "Spin–orbit coupling, which is left out, narrows the least direct gap by 0.25 eV, and may move the onsets by as much. The absorption at 589 nm could then be much stronger."]}, "run_times": {"this_property": ["HSE06 single point with band energies (16 atoms, 60 k-points, bands at 7 k-points): 37 s on 32 vCPUs (AMD EPYC).", "r²SCAN single point with independent-particle optics (16 atoms, 48 k-points, 24-point k-mesh for the optics, 180 bands, k·p interpolation between the k-points): 1.9 min on 4 vCPUs (AMD EPYC).", "r²SCAN single point with independent-particle optics (16 atoms, 48 k-points, 1 k-point for the optics, 24 empty bands): 57 s on 4 vCPUs (AMD EPYC).", "Together these used 31 vCPU-minutes."]}}